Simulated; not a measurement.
{"formula": "V4MoFe", "space_group": "P4/mmm", "property": "relaxed structure and formation energy", "method": {"name": "r²SCAN", "program": "dft", "known_error": "On magnetic metals in our tests, it missed measured formation enthalpies by 0.08 eV per atom and volumes by 2% on average. Its competing phases and elements may have used any of our builds. Put on one zero, their energies agreed within 0.13 meV per atom in nine of ten, but about one magnetic run in fifty ended in another state."}, "notes": ["A learned potential took the relaxation's first steps, and DFT finished it. No distortion of lower symmetry was looked for, except any that an order of spins or orbitals brings, so the crystal may be unstable against one.", "The hull is built from a list of measured and predicted phases of these elements, in the same method. Most of those were relaxed by a learned potential and then loosely by DFT, which in a few left the potential's cell as it was.", "In our tests the cohesive energies of 22 transition metals missed by 0.4 eV per atom on average, and a compound carries its elements' errors in proportion.", "The states at the Fermi level are averaged over about 0.1 eV.", "A label such as V1 counts that element's sites, in the structure's order.", "The formation energy is relative to bcc V, bcc Mo and ferromagnetic bcc Fe.", "Our list of phases has no other structure of this formula, so none was compared.", "r²SCAN puts the magnetic metals Cr, Fe and Co too low in energy beside many of their compounds, so one that has been made can seem unstable, most of all where that element is among its competing phases. In our tests, the formation energies of CoSb, Co₂P, Zr₂Co, HfCo₂, FeGe, FeSi and Cr₃Si lay about 0.1 to 0.2 eV per atom above measured ones, but those of Pt's alloys with Cr or Fe (CrPt₃, FePt, FePt₃ and Fe₃Pt) lay about as far below.", "r²SCAN can give a metal moments that are too large, or that the real one lacks, and can choose the wrong order."], "values": {"formation_energy_eV_per_atom": -0.103, "energy_above_hull_meV_per_atom": 0, "cohesive_energy_eV_per_atom": 4.93, "band_gap_eV": 0.0, "states_at_fermi_level_per_eV_per_atom": 0.61, "unenhanced_sommerfeld_coefficient_mJ_per_K2_per_mol_of_atoms": 1.45, "density_g_per_cm3": 7.37, "volume_Å3_per_atom": 13.36, "magnetic_order": "antiferromagnetic", "kind_of_order_is_decided_in_this_method": true, "net_moment_μB_per_formula_unit": 0.0, "dimensions_of_bonding": 3, "is_polar": false, "nearest_neighbours_Å": {"V–Fe": 2.55, "V–V": 2.6, "V–Mo": 2.61}, "neighbours": {"V1": "4 Fe at 2.55 Å, 9 V (4 at 2.60, 1 at 2.86 and 4 at 2.99 Å) and 1 Mo at 3.04 Å", "V2": "9 V (4 at 2.60, 4 at 2.99 and 1 at 3.07 Å), 4 Mo at 2.61 Å and 1 Fe at 2.94 Å", "Mo": "10 V (8 at 2.61 and 2 at 3.04 Å) and 4 Mo at 2.99 Å", "Fe": "10 V (8 at 2.55 and 2 at 2.94 Å) and 4 Fe at 2.99 Å"}, "lowest_mixture_of_other_formulas": [{"formula": "V3Fe", "space_group": "P4/mmm", "share_of_atoms": 0.533, "formation_energy_eV_per_atom": -0.085, "structure_is_by_analogy": true}, {"formula": "V3Mo2", "space_group": "R-3m", "share_of_atoms": 0.417, "formation_energy_eV_per_atom": -0.121, "structure_is_by_analogy": true}, {"formula": "VFe2", "space_group": "I4/mmm", "share_of_atoms": 0.05, "formation_energy_eV_per_atom": -0.127, "structure_is_by_analogy": true}], "energy_above_that_mixture_meV_per_atom": -1}, "structure": {"cell": {"a": 2.993, "c": 8.944}, "sites": [["V", "2g", 0, 0, 0.3401], ["V", "2h", 0.5, 0.5, 0.1717], ["Mo", "1a", 0, 0, 0], ["Fe", "1d", 0.5, 0.5, 0.5]], "relaxed_in": "r²SCAN", "before_relaxation": {"source": "a calculated one from the Alexandria database", "space_group": "P4/mmm", "cell": {"a": 2.977, "c": 8.947}, "sites": [["V", "2g", 0, 0, 0.3421], ["V", "2h", 0.5, 0.5, 0.174], ["Mo", "1a", 0, 0, 0], ["Fe", "1d", 0.5, 0.5, 0.5]]}}, "run_times": {"relaxation_and_ground_state": ["The learned potential PET-OMat, first guess at the structure, which DFT may not use (6 atoms): 7 s on 4 vCPUs (AMD EPYC).", "r²SCAN single point, 2 runs (6 atoms, spin-polarised): 20 s (128 k-points) and 30 s (384 k-points, light settings) on 4 vCPUs (AMD EPYC).", "r²SCAN relaxation, 3 runs (spin-polarised): from 14 s (6 atoms, 486 k-points, 7 steps) to 30 s (12 atoms, 576 k-points, 4 steps) on 16 vCPUs (AMD EPYC), summing to 58 s.", "r²SCAN single point, 33 runs: from 6 s (6 atoms, 392 k-points, light settings) to 49 s (12 atoms, 200 k-points, spin-polarised, light settings) on 4 vCPUs (AMD EPYC), summing to 14 min.", "r²SCAN single point, 5 runs (12 atoms, spin-polarised): from 8 s (216 k-points, light settings) to 18 s (576 k-points) on 16 vCPUs (AMD EPYC), summing to 68 s.", "r²SCAN single point with band energies (12 atoms, 576 k-points, bands at 155 k-points, spin-polarised): 29 s on 16 vCPUs (AMD EPYC).", "Together these used 1.7 vCPU-hours."]}}